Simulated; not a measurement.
{"formula": "W2B", "space_group": "I4/mcm", "property": "core-level binding energy in X-ray photoemission", "of": {"line": "B 1s"}, "method": {"name": "HSE06 without the valence electrons' spin–orbit coupling, with a core electron lifted to the Fermi level on one atom in a supercell of 48 atoms, and the valence electrons relaxed (ΔSCF)", "program": "dft", "known_error": "In our tests without moments, this calculation in HSE06 missed 25 measured lines of B to Ti by 0.45 eV on average, mostly on the low side."}, "notes": ["The energies are the calculation's own, with no measured line to set their scale. In the supercell, the DFT code's search for a lower state of the electrons was off. Satellites, vibrations and surfaces are left out."], "structure": {"cell": {"a": 5.561, "c": 4.758}, "sites": [["W", "8h", 0.1699, 0.6699, 0], ["B", "4a", 0, 0, 0.25]], "relaxed_in": "r²SCAN", "starting_structure": "a measured one from the Crystallography Open Database"}, "values": {"binding_energy_from_the_fermi_level_eV": 188.47, "counted_from": "the Fermi level"}, "ground_state": {"method": "r²SCAN", "program": "dft", "energy_above_hull_meV_per_atom": 0, "magnetic_order": "none"}, "notes_on_the_results": {"notes": ["The same calculation in plain r²SCAN gives 188.74 eV. Part of that difference is the core's own, and alike in all of the element's crystals."]}, "run_times": {"this_property": ["HSE06 single point (6 atoms, 360 k-points): 16 min on 16 vCPUs (AMD EPYC).", "HSE06 ΔSCF core-level binding energy from a ground state and a spin-polarised core-hole run (48 atoms, 45 k-points): 5.1 h on 16 vCPUs (AMD EPYC).", "r²SCAN single point (6 atoms, 360 k-points): 5 s on 4 vCPUs (AMD EPYC).", "r²SCAN ΔSCF core-level binding energy from a ground state and a spin-polarised core-hole run (48 atoms, 45 k-points): 59 s on 16 vCPUs (AMD EPYC).", "Together these used 86 vCPU-hours."]}}